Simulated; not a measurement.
{"formula": "SrBiPuO6", "space_group": "P-31c", "property": "electric field gradients and quadrupole couplings", "method": {"name": "r²SCAN+U (U = 1 eV on Pu)", "program": "dft", "known_error": "In our tests on 74 crystals, none a known magnet or with a U, 83 quadrupole couplings lay typically 10% from the measured ones, but small ones can be far off, and in four salts with nearly degenerate d orbitals Fe's Mössbauer splittings were mostly 1.6 to 3 times too large."}, "notes": ["The gradients are for atoms at rest. Vzz is the tensor's principal value of largest size. A coupling is the size of eQVzz/h, for the isotope's tabulated quadrupole moment Q (Stone, IAEA, INDC(NDS)-0833, 2021, and for Bi arXiv:2503.19488). The gradients are calculated with harder PAW data than usual, which can change the gradients at elements other than Bi by about a tenth.", "Spin–orbit coupling is left out, which can move the gradients at and beside Bi and Pu. In our tests it moved some heavy elements' by next to nothing, and Bi's in Bi₂Se₃ by over half.", "The gradients are those of the magnetic state, whose order, uneven filling of the orbitals or slight distortion can give a site a gradient or an asymmetry that the structure's symmetry forbids. Where it makes a site's atoms differ, the largest is given. An NQR line leaves out the hyperfine field of that order, which would split it.", "The remaining notes are on the crystal's structure and ground state.", "With spin–orbit coupling a gap in r²SCAN+U is usually too narrow, so it needn't be nearer the real one than the gap without.", "r²SCAN+U can choose the wrong magnetic order, or give one to a crystal that really has none."], "caution": "Some of these results are doubtful; see the notes after them.", "structure": {"cell": {"a": 5.867, "c": 9.987}, "sites": [["Sr", "2b", 0, 0, 0], ["Bi", "2c", "1/3", "2/3", 0.25], ["Pu", "2d", "2/3", "1/3", 0.25], ["O", "12i", 0.0419, 0.3844, 0.64]], "relaxed_in": "r²SCAN+U (U = 1 eV on Pu)", "starting_structure": "a calculated one from the Alexandria database"}, "values": {"sites": {"Sr": {"Vzz_1e21_V_per_m2": 2.18, "asymmetry": 0.0, "isotope": "87Sr", "quadrupole_coupling_size_MHz": 16.1, "highest_NQR_line_MHz": 2.69}, "Bi": {"Vzz_1e21_V_per_m2": 3.16, "asymmetry": 0.0, "Vzz_axis": "along c", "isotope": "209Bi", "quadrupole_coupling_size_MHz": 32.2, "highest_NQR_line_MHz": 5.37}, "Pu": {"Vzz_1e21_V_per_m2": null}, "O": {"Vzz_1e21_V_per_m2": 4.55, "asymmetry": 0.82, "isotope": "17O", "quadrupole_coupling_size_MHz": 2.82, "highest_NQR_line_MHz": 0.768}}}, "ground_state": {"method": "r²SCAN+U", "program": "dft", "energy_above_hull_meV_per_atom": 130, "magnetic_order": "antiferromagnetic"}, "notes_on_the_results": {"notes": ["In 10²¹ V/m², Vzz comes out as +15.6 (asymmetry 0.00) at Pu. That isn't given as a value, since the f shell may be partly filled, and this calculation can't be relied on for which of its orbitals are filled.", "By Löwdin's projections, Bi's p orbital along the axis of Vzz holds 0.50 electrons, and the two across it 0.49 each on average. These counts move charge from anions to cations, so they compare only between sites with like neighbours, and to about 0.03 electron. In our tests an imbalance of under 0.2 electron followed the gradient poorly.", "Where the asymmetry is near 1, Vzz's sign and axis say little.", "The remaining notes are on the crystal's structure and ground state.", "The ground state's moments on plutonium are the spins alone, without the orbital moments that spin–orbit coupling brings. The real moments on plutonium, and their order, may be quite different, or they may vanish.", "The electrons with a U may settle in several states, and this is the lowest that a search found in this cell.", "The ground state's band edges weren't searched for again with spin–orbit coupling, so its gap with that may be too wide."]}, "run_times": {"this_property": ["r²SCAN+U single point with electric field gradients (36 atoms, 96 k-points, spin-polarised, 800 eV cutoff): 8.7 min on 32 vCPUs (Intel Xeon).", "r²SCAN+U single point (36 atoms, 96 k-points, spin-polarised): 3.5 min on 16 vCPUs (Intel Xeon).", "Together these used 5.5 vCPU-hours."]}}